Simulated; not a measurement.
{"formula": "BiCuGe2S6", "space_group": "C2/c", "property": "band gap under pressure", "method": {"name": "r²SCAN, from cells of slightly less and more volume with the shape and atoms relaxed, at 0 K", "program": "dft", "known_error": "In our tests of r²SCAN on nine mostly stiff crystals without moments, the gap's dE/d ln V was on average 1.0 eV from the measured one and its dE/dP 7 meV per GPa, though a soft crystal's error per GPa can be many times that."}, "notes": ["The slopes leave out spin–orbit coupling, which can change them.", "The remaining notes are on the crystal's structure and ground state.", "r²SCAN puts Cu's and Ag's filled d levels too high, so such a compound's gap is typically 0.6 to 1.1 eV too narrow, and can close.", "With spin–orbit coupling a gap in r²SCAN is usually too narrow, so it needn't be nearer the real one than the gap without."], "caution": "Some of these results are doubtful; see the notes after them.", "structure": {"cell": {"a": 12.609, "b": 11.704, "c": 6.63, "beta": 109.69}, "sites": [["Bi", "4e", 0, 0.1293, 0.25], ["Cu", "4e", 0, 0.7657, 0.25], ["Ge", "8f", 0.1943, 0.4259, 0.2257], ["S", "8f", 0.1176, 0.0751, 0.6779], ["S", "8f", 0.1312, 0.2587, 0.073], ["S", "8f", 0.1298, 0.4259, 0.5034]], "relaxed_in": "r²SCAN", "starting_structure": "a calculated one from the Alexandria database"}, "values": {"gap_slope_with_pressure_meV_per_GPa": -41.4, "gap_slope_with_log_volume_eV": 1.62, "least_direct_gap_slope_with_log_volume_eV": null, "hydrostatic_bulk_modulus_GPa": 39.2}, "ground_state": {"method": "r²SCAN", "program": "dft", "energy_above_hull_meV_per_atom": 100, "band_gap_eV": 1.08, "band_gap_with_spin_orbit_eV": 0.83, "magnetic_order": "none"}, "notes_on_the_results": {"notes": ["With 2% less and more volume (steps of 0.02 in ln V), and the shape and atoms relaxed, the pressure changes by +0.81 and −0.76 GPa, which is a bulk modulus of 39.2 GPa. Each 1% of volume changes a by 0.25%, b by 0.54% and c by 0.26%, and the angles too.", "The r²SCAN gap changes by −35 meV when squeezed and by +30 meV when stretched, so dE/d ln V is 1.62 eV and dE/dP is −41.4 meV per GPa.", "The least direct gap changes by +21 meV when squeezed and by −29 meV when stretched. Those make no single slope. The squeezed side alone gives a dE/d ln V of −1.05 eV and the stretched side −1.45, and neither counts as a result.", "A small strain leads to a lower energy, so the structure may be unstable, and these results are for it with its symmetry kept."]}, "run_times": {"this_property": ["r²SCAN relaxation in a fixed cell, 9 runs (20 atoms, 90 k-points): from 21 s (3 steps) to 72 s (5 steps) on 16 vCPUs (Intel Xeon), summing to 5.7 min.", "r²SCAN single point with band energies, 3 runs (20 atoms, 24 k-points): from 11 s (bands at 53 k-points) to 21 s (bands at 52 k-points) on 16 vCPUs (Intel Xeon), summing to 47 s.", "Together these used 1.7 vCPU-hours."]}}